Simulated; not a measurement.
{"formula": "Tl2YPuO6", "space_group": "Fm-3m", "property": "relaxed structure and formation energy", "method": {"name": "r²SCAN", "program": "dft", "known_error": "On compounds of Pa to Cm in our tests, with or without rVV10, it missed over 50 measured formation enthalpies by 0.07 to 0.08 eV per atom and 147 volumes by 2.2% on average."}, "notes": ["A learned potential took the relaxation's first steps, and DFT finished it. No distortion of lower symmetry was looked for, except any that an order of spins or orbitals brings, so the crystal may be unstable against one.", "The values with spin–orbit coupling rest on a further run, with no atom moved and the spins started along c. All the others leave it out. With Pa to Cm we haven't tested the coupling's effect on the formation energy against measurement, and it can differ much between functionals and between programs.", "The hull is built from a list of measured and predicted phases of these elements, in the same method. Most of those were relaxed by a learned potential and then loosely by DFT, which in a few left the potential's cell as it was.", "In our tests the cohesive energies of 22 transition metals missed by 0.4 eV per atom on average, and a compound carries its elements' errors in proportion.", "In our tests the cohesive energies of Th to Cm missed by up to 1 eV per atom.", "Without spin–orbit coupling, which lowers free atoms of Tl, Pb, Bi and Po, the cohesive energy is too high.", "The density takes Pu's mass number as 244.", "Our list of phases has no other structure of this formula, so none was compared.", "A partly filled 5f shell has several states in r²SCAN, and a calculation can end in one that is up to 0.1 eV per atom above the lowest, with another gap and another ranking of the magnetic orders.", "The moments on plutonium are the spins alone, without the orbital moment, which opposes the spin and is usually as large or larger. The real moments on plutonium, and their order, may be quite different, or they may vanish.", "Plutonium has no stable isotope, so this crystal is radioactive.", "Its gap is called direct or indirect in the zone of the magnetic cell, which is twice as large as the crystal's primitive cell and folds its bands. r²SCAN puts the filled 5f levels of plutonium too high and the empty ones too low, so the real gap may be much wider than r²SCAN's, as it was by 1.5 to 2 eV in our tests of three dioxides.", "Its two gaps alone don't show whether spin–orbit coupling has inverted the bands.", "With spin–orbit coupling a gap in r²SCAN is usually too narrow, unless the bands are inverted, so it needn't be nearer the real one than the gap without.", "r²SCAN can choose the wrong magnetic order, or give one to a crystal that really has none."], "values": {"formation_energy_eV_per_atom": -2.29, "energy_above_hull_meV_per_atom": 121, "cohesive_energy_eV_per_atom": 5.15, "band_gap_eV": 0.98, "gap_is_direct": true, "least_direct_gap_eV": 0.98, "density_g_per_cm3": 8.83, "volume_Å3_per_atom": 15.75, "magnetic_order": "antiferromagnetic", "kind_of_order_is_decided_in_this_method": true, "net_moment_μB_per_formula_unit": 0.0, "formation_energy_with_spin_orbit_eV_per_atom": -2.319, "band_gap_with_spin_orbit_eV": 0.65, "dimensions_of_bonding": 3, "is_polar": false, "nearest_neighbours_Å": {"Pu–O": 2.01, "Y–O": 2.27, "Tl–O": 3.03}, "neighbours": {"Tl": "12 O at 3.03 Å [TlO₁₂ cuboctahedron]", "Y": "6 O at 2.27 Å [YO₆ octahedron]", "Pu": "6 O at 2.01 Å [PuO₆ octahedron]", "O": "1 Pu at 2.01 Å, 1 Y at 2.27 Å and 4 Tl at 3.03 Å"}, "shortest_distances_of_other_pairs_Å": {"Tl–Y": 3.71, "Tl–Pu": 3.71}, "lowest_mixture_of_other_formulas": [{"formula": "YPuO4", "space_group": "R-3m", "share_of_atoms": 0.6, "formation_energy_eV_per_atom": -3.519, "structure_is_from": "OQMD"}, {"formula": "Tl4O3", "space_group": "P2_1/m", "share_of_atoms": 0.233, "formation_energy_eV_per_atom": -0.727, "structure_is_from": "the Materials Project"}, {"formula": "Tl2O3", "space_group": "Ia-3", "share_of_atoms": 0.167, "formation_energy_eV_per_atom": -0.783, "structure_is_from": "the Materials Project"}], "energy_above_that_mixture_meV_per_atom": 121}, "structure": {"cell": {"a": 8.572}, "sites": [["Tl", "8c", 0.25, 0.25, 0.25], ["Y", "4a", 0, 0, 0], ["Pu", "4b", 0.5, 0.5, 0.5], ["O", "24e", 0.2654, 0, 0]], "relaxed_in": "r²SCAN", "before_relaxation": {"source": "a calculated one from the Alexandria database", "space_group": "Fm-3m", "cell": {"a": 8.666}, "sites": [["Tl", "8c", 0.25, 0.25, 0.25], ["Y", "4a", 0, 0, 0], ["Pu", "4b", 0.5, 0.5, 0.5], ["O", "24e", 0.2655, 0, 0]]}}, "notes_on_the_results": {"notes": ["Through its 12 O, Tl shares faces with 6 Tl, 4 Y and 4 Pu, and corners with 12 Tl. Through its 6 O, Y shares faces with 8 Tl, and corners with 6 Pu. Through its 6 O, Pu shares faces with 8 Tl, and corners with 6 Y.", "The formation energy is relative to hcp Tl, hcp Y (ferromagnetic in r²SCAN, unlike the real metal; the moments lower that metal by about 40 meV per Y atom), distorted δ-Pu (not its usual form, antiferromagnetic in r²SCAN, unlike the real metal) and O₂ molecules."]}, "run_times": {"relaxation_and_ground_state": ["The learned potential PET-OMat, first guess at the structure, which DFT may not use (10 atoms): 8 s on 4 vCPUs (AMD EPYC).", "r²SCAN single point, 7 runs: from 2 s (10 atoms, 4×4×4 k-mesh, light settings) to 19 s (10 atoms, 4×4×4 k-mesh, spin-polarised) on 4 vCPUs, summing to 70 s.", "r²SCAN single point, 3 runs (20 atoms, spin-polarised): from 21 s (108 k-points) to 36 s (32 k-points, light settings) on 16 vCPUs (Intel Xeon), summing to 84 s.", "r²SCAN relaxation (10 atoms, 5×5×5 k-mesh, spin-polarised, 4 steps): 15 s on 4 vCPUs (AMD EPYC).", "r²SCAN single point with band energies, 2 runs (20 atoms, 108 k-points, spin-polarised): 13 s (bands at 24 k-points) and 15 s (bands at 49 k-points) on 16 vCPUs (AMD EPYC).", "r²SCAN single point with band energies (20 atoms, 32 k-points, bands at 9 k-points, spin-polarised): 20 s on 4 vCPUs (AMD EPYC).", "r²SCAN+SOC single point with band energies, 2 runs (20 atoms, 32 k-points): 53 s (bands at 9 k-points) and 6.4 min (with a search for the band edges over many further k-points) on 16 vCPUs (AMD EPYC).", "Together these used 2.6 vCPU-hours."]}}